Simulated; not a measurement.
{"formula": "ScVO4", "space_group": "C2/m", "property": "electric field gradients and quadrupole couplings", "method": {"name": "r²SCAN", "program": "dft", "known_error": "In our tests on 74 crystals, 83 quadrupole couplings of various elements lay typically 10% from the measured ones, and within 25% four times in five, though small ones can be far off."}, "notes": ["The gradients are for atoms at rest. Vzz is the tensor's principal value of largest size. A coupling is the size of eQVzz/h, for the isotope's tabulated quadrupole moment Q (Stone, IAEA, INDC(NDS)-0833, 2021). A site's number counts its element's sites in the structure's order.", "The remaining notes are on the crystal's structure and ground state.", "In our tests on thirteen oxides of pentavalent V, the gap in r²SCAN was from 13% narrower than the measured one to 30% wider, and more often wider."], "caution": "Some of these results are doubtful; see the notes after them.", "structure": {"cell": {"a": 12.41, "b": 3.727, "c": 6.857, "beta": 106.18}, "sites": [["Sc", "4i", 0.2007, 0, 0.301], ["V", "4i", 0.1008, 0, 0.7363], ["O", "4i", 0.0404, 0, 0.3367], ["O", "4i", 0.1392, 0, 0.9871], ["O", "4i", 0.2408, 0, 0.6367], ["O", "4i", 0.3753, 0, 0.2975]], "relaxed_in": "r²SCAN", "starting_structure": "a calculated one from the Open Quantum Materials Database"}, "values": {"sites": {"Sc": {"Vzz_1e21_V_per_m2": -2.27, "asymmetry": 0.84, "isotope": "45Sc", "quadrupole_coupling_size_MHz": 12.1, "highest_NQR_line_MHz": 2.4}, "V": {"Vzz_1e21_V_per_m2": -4.08, "asymmetry": 0.66, "Vzz_axis": "towards a neighbouring O", "isotope": "51V", "quadrupole_coupling_size_MHz": 5.12, "highest_NQR_line_MHz": 1.05}, "O1": {"Vzz_1e21_V_per_m2": -3.12, "asymmetry": 0.06, "isotope": "17O", "quadrupole_coupling_size_MHz": 1.93, "highest_NQR_line_MHz": 0.579}, "O2": {"Vzz_1e21_V_per_m2": 1.96, "asymmetry": 0.94, "isotope": "17O", "quadrupole_coupling_size_MHz": 1.21, "highest_NQR_line_MHz": 0.324}, "O3": {"Vzz_1e21_V_per_m2": 3.18, "asymmetry": 0.54, "isotope": "17O", "quadrupole_coupling_size_MHz": 1.97, "highest_NQR_line_MHz": 0.561}, "O4": {"Vzz_1e21_V_per_m2": 6.81, "asymmetry": 0.23, "isotope": "17O", "quadrupole_coupling_size_MHz": 4.21, "highest_NQR_line_MHz": 1.25}}}, "ground_state": {"method": "r²SCAN", "program": "dft", "energy_above_hull_meV_per_atom": 88, "magnetic_order": "none"}, "notes_on_the_results": {"notes": ["By Löwdin's projections, V's d orbitals hold 3.19 electrons, and dxy + dx²−y² − (dxz + dyz)/2 − dz² is −0.08, with z along the axis of Vzz. These counts move charge from anions to cations, so they compare only between sites with like neighbours, and to about 0.03 electron. A positive imbalance makes Vzz more positive, but uneven p orbitals, which aren't counted, often outweigh it.", "Where the asymmetry is near 1, Vzz's sign and axis say little.", "The remaining notes are on the crystal's structure and ground state.", "The crystal lies 88 meV per atom above another structure of this formula, a measured one (COD 4501809) in space group I4_1/amd."]}, "run_times": {"this_property": ["r²SCAN single point with electric field gradients (12 atoms, 240 k-points): 15 s on 4 vCPUs (AMD EPYC).", "r²SCAN single point (12 atoms, 240 k-points): 22 s on 4 vCPUs (AMD EPYC).", "Together these used 2.5 vCPU-minutes."]}}